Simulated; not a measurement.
{"formula": "SrVO2(PO4)", "space_group": "P2_1/c", "property": "Raman spectrum", "method": {"name": "harmonic modes at Γ, from force constants, Born charges and Raman tensors by perturbation theory in r²SCAN, with Placzek's formula for a powder's areas at 532 nm and 300 K, off resonance", "program": "The DFT code, with our own scripts for the modes, their symmetries and their areas", "known_error": "In our tests on 40 insulators, half of 110 measured Raman lines were met within 1.4%, and nine in ten within 7%; the line of largest area was the one that is measured strongest in 8 of 10 crystals (whose spectra we took from memory), and no efficiency was set against a measured one."}, "notes": ["Strongest means of largest area. Widths aren't calculated, and a narrow line may stand taller.", "Only a few kinds of bond are examined in naming a mode's motion, so it may also stretch others.", "The remaining notes are on the crystal's structure and ground state.", "In our tests on thirteen oxides of pentavalent V, the gap in r²SCAN was from 13% narrower than the measured one to 30% wider, and more often wider."], "caution": "Some of these results are doubtful; see the notes after them.", "values": {"lines_allowed_by_symmetry": 54, "strongest_line_cm-1": 845, "strongest_line_percent_of_area": 18, "strongest_line_efficiency_1e-9_per_cm_per_sr": 260, "total_efficiency_1e-9_per_cm_per_sr": 1400, "lines": [{"frequency_cm-1": 62, "symmetry": "Ag", "area_percent_of_strongest": 8, "kinetic_energy_and_motion": "Sr 52%, O 33%"}, {"frequency_cm-1": 79, "symmetry": "Bg", "area_percent_of_strongest": 3, "kinetic_energy_and_motion": "O 71%"}, {"frequency_cm-1": 98, "symmetry": "Ag", "area_percent_of_strongest": 3, "kinetic_energy_and_motion": "Sr 87%"}, {"frequency_cm-1": 113, "symmetry": "Bg", "area_percent_of_strongest": 3, "kinetic_energy_and_motion": "Sr 85%"}, {"frequency_cm-1": 115, "symmetry": "Bg", "area_percent_of_strongest": "<1", "kinetic_energy_and_motion": "Sr 51%, O 36%"}, {"frequency_cm-1": 122, "symmetry": "Ag", "area_percent_of_strongest": 5, "kinetic_energy_and_motion": "Sr 42%, O 39%"}, {"frequency_cm-1": 133, "symmetry": "Bg", "area_percent_of_strongest": 10, "kinetic_energy_and_motion": "Sr 71%, O 20%"}, {"frequency_cm-1": 141, "symmetry": "Ag", "area_percent_of_strongest": 2, "kinetic_energy_and_motion": "Sr 52%, O 26%"}, {"frequency_cm-1": 147, "symmetry": "Ag", "area_percent_of_strongest": 10, "kinetic_energy_and_motion": "O 49%, Sr 42%"}, {"frequency_cm-1": 159, "symmetry": "Bg", "area_percent_of_strongest": 2, "kinetic_energy_and_motion": "Sr 63%, O 29%"}, {"frequency_cm-1": 165, "symmetry": "Ag", "area_percent_of_strongest": 9, "kinetic_energy_and_motion": "O 73%"}, {"frequency_cm-1": 176, "symmetry": "Ag", "area_percent_of_strongest": 6, "kinetic_energy_and_motion": "O 83%"}, {"frequency_cm-1": 200, "symmetry": "Bg", "area_percent_of_strongest": 1, "kinetic_energy_and_motion": "O 48%, V 39%"}, {"frequency_cm-1": 206, "symmetry": "Bg", "area_percent_of_strongest": 7, "kinetic_energy_and_motion": "O 66%, V 20%"}, {"frequency_cm-1": 212, "symmetry": "Bg", "area_percent_of_strongest": 3, "kinetic_energy_and_motion": "O 61%, V 28%"}, {"frequency_cm-1": 222, "symmetry": "Ag", "area_percent_of_strongest": 21, "kinetic_energy_and_motion": "O 52%, V 35%"}, {"frequency_cm-1": 240, "symmetry": "Ag", "area_percent_of_strongest": 9, "kinetic_energy_and_motion": "O 49%, V 47%"}, {"frequency_cm-1": 248, "symmetry": "Bg", "area_percent_of_strongest": 3, "kinetic_energy_and_motion": "O 52%, V 45%"}, {"frequency_cm-1": 264, "symmetry": "Ag", "area_percent_of_strongest": 32, "kinetic_energy_and_motion": "O 72%, V 17%"}, {"frequency_cm-1": 273, "symmetry": "Bg", "area_percent_of_strongest": 2, "kinetic_energy_and_motion": "O 89%"}, {"frequency_cm-1": 281, "symmetry": "Ag", "area_percent_of_strongest": 16, "kinetic_energy_and_motion": "O 93%"}, {"frequency_cm-1": 283, "symmetry": "Bg", "area_percent_of_strongest": 10, "kinetic_energy_and_motion": "O 87%"}, {"frequency_cm-1": 291, "symmetry": "Ag", "area_percent_of_strongest": 2, "kinetic_energy_and_motion": "O 67%, V 20%"}, {"frequency_cm-1": 306, "symmetry": "Ag", "area_percent_of_strongest": 28, "kinetic_energy_and_motion": "O 73%, V 20%"}, {"frequency_cm-1": 307, "symmetry": "Bg", "area_percent_of_strongest": 5, "kinetic_energy_and_motion": "O 69%, P 20%"}, {"frequency_cm-1": 334, "symmetry": "Bg", "area_percent_of_strongest": 4, "kinetic_energy_and_motion": "O 70%, P 15%"}, {"frequency_cm-1": 343, "symmetry": "Ag", "area_percent_of_strongest": 6, "kinetic_energy_and_motion": "O 61%, V 32%"}, {"frequency_cm-1": 367, "symmetry": "Bg", "area_percent_of_strongest": 9, "kinetic_energy_and_motion": "O 78%, V 16%"}, {"frequency_cm-1": 377, "symmetry": "Ag", "area_percent_of_strongest": 7, "kinetic_energy_and_motion": "O 93%"}, {"frequency_cm-1": 379, "symmetry": "Bg", "area_percent_of_strongest": "<1", "kinetic_energy_and_motion": "O 70%, V 24%"}, {"frequency_cm-1": 399, "symmetry": "Bg", "area_percent_of_strongest": 13, "kinetic_energy_and_motion": "O 95%"}, {"frequency_cm-1": 431, "symmetry": "Ag", "area_percent_of_strongest": 10, "kinetic_energy_and_motion": "O 90%"}, {"frequency_cm-1": 451, "symmetry": "Ag", "area_percent_of_strongest": 15, "kinetic_energy_and_motion": "O 96%"}, {"frequency_cm-1": 469, "symmetry": "Bg", "area_percent_of_strongest": 3, "kinetic_energy_and_motion": "O 92%"}, {"frequency_cm-1": 492, "symmetry": "Ag", "area_percent_of_strongest": 6, "kinetic_energy_and_motion": "O 79%, P 17%"}, {"frequency_cm-1": 493, "symmetry": "Bg", "area_percent_of_strongest": "<1", "kinetic_energy_and_motion": "O 85%"}, {"frequency_cm-1": 542, "symmetry": "Bg", "area_percent_of_strongest": 2, "kinetic_energy_and_motion": "O 75%, P 24%"}, {"frequency_cm-1": 547, "symmetry": "Ag", "area_percent_of_strongest": 5, "kinetic_energy_and_motion": "O 75%, P 23%"}, {"frequency_cm-1": 571, "symmetry": "Ag", "area_percent_of_strongest": 3, "kinetic_energy_and_motion": "O 86%"}, {"frequency_cm-1": 585, "symmetry": "Bg", "area_percent_of_strongest": "<1", "kinetic_energy_and_motion": "O 88%"}, {"frequency_cm-1": 652, "symmetry": "Ag", "area_percent_of_strongest": 2, "kinetic_energy_and_motion": "O 73%, P 21%"}, {"frequency_cm-1": 661, "symmetry": "Bg", "area_percent_of_strongest": 2, "kinetic_energy_and_motion": "O 77%, P 16%"}, {"frequency_cm-1": 842, "symmetry": "Bg", "area_percent_of_strongest": 2, "kinetic_energy_and_motion": "O 82%, V 18%"}, {"frequency_cm-1": 845, "symmetry": "Ag", "area_percent_of_strongest": 100, "kinetic_energy_and_motion": "O 80%, V 20%"}, {"frequency_cm-1": 909, "symmetry": "Ag", "area_percent_of_strongest": 12, "kinetic_energy_and_motion": "O 60%, P 39%; stretches P–O"}, {"frequency_cm-1": 913, "symmetry": "Bg", "area_percent_of_strongest": "<1", "kinetic_energy_and_motion": "O 60%, P 39%; stretches P–O"}, {"frequency_cm-1": 925, "symmetry": "Ag", "area_percent_of_strongest": 16, "kinetic_energy_and_motion": "O 79%; stretches P–O"}, {"frequency_cm-1": 942, "symmetry": "Bg", "area_percent_of_strongest": "<1", "kinetic_energy_and_motion": "O 95%; stretches P–O"}, {"frequency_cm-1": 963, "symmetry": "Ag", "area_percent_of_strongest": 9, "kinetic_energy_and_motion": "O 77%, P 22%; stretches P–O"}, {"frequency_cm-1": 972, "symmetry": "Bg", "area_percent_of_strongest": 11, "kinetic_energy_and_motion": "O 69%, V 25%"}, {"frequency_cm-1": 988, "symmetry": "Ag", "area_percent_of_strongest": 95, "kinetic_energy_and_motion": "O 71%, V 19%"}, {"frequency_cm-1": 1056, "symmetry": "Bg", "area_percent_of_strongest": 5, "kinetic_energy_and_motion": "O 61%, P 36%; stretches P–O"}, {"frequency_cm-1": 1141, "symmetry": "Ag", "area_percent_of_strongest": 21, "kinetic_energy_and_motion": "O 61%, P 39%; stretches P–O"}, {"frequency_cm-1": 1143, "symmetry": "Bg", "area_percent_of_strongest": "<1", "kinetic_energy_and_motion": "O 61%, P 39%; stretches P–O"}], "optical_modes_by_where_symmetry_allows_them": {"Raman": "27Ag + 27Bg", "infrared": "26Au + 25Bu"}, "mean_electronic_permittivity": 3.46}, "structure": {"cell": {"a": 5.492, "b": 9.799, "c": 8.493, "beta": 91.08}, "sites": [["Sr", "4e", 0.1468, 0.1875, 0.425], ["V", "4e", 0.338, 0.59, 0.4116], ["P", "4e", 0.3362, 0.608, 0.7851], ["O", "4e", 0.0819, 0.6349, 0.3293], ["O", "4e", 0.1185, 0.5781, 0.8851], ["O", "4e", 0.257, 0.6617, 0.6182], ["O", "4e", 0.3106, 0.0735, 0.9672], ["O", "4e", 0.4739, 0.0311, 0.2702], ["O", "4e", 0.4924, 0.2169, 0.6411]], "relaxed_in": "r²SCAN", "starting_structure": "a measured one from the Crystallography Open Database"}, "ground_state": {"method": "r²SCAN", "program": "dft", "energy_above_hull_meV_per_atom": 0, "magnetic_order": "none"}, "notes_on_the_results": {"notes": ["The line at 988 cm⁻¹ is 95% as strong as the strongest, so a small error could make them change places.", "In the vibration at 845 cm⁻¹, with the largest move of an atom taken as 0.1 Å, the first-order changes of length include 0.00 to +0.13 Å for V–O (1.62 to 1.68 Å long, and changing most at 1.68), −0.09 to 0.00 Å for Sr–O (2.44 to 2.72 Å long, and changing most at 2.53) and +0.04 Å for V–V (2.90 Å long).", "For the three strongest lines, the sites with at least 15% of the kinetic energy are: O4 (77%) and V (20%) in the Ag line at 845 cm⁻¹; O1 (54%) and V (19%) in the Ag line at 988 cm⁻¹; O1 (32%), O6 (17%) and V (17%) in the Ag line at 264 cm⁻¹. An element's sites are numbered in the structure's order.", "With a least direct gap of only 2.87 eV in r²SCAN, the Raman strengths are rough, and in our test a gap of 1.2 eV gave ZnO the wrong strongest line. They grow fast as a gap narrows, so any error in the gap shows in them, and a laser of 2.33 eV that is near the real gap, or above it, gives other strengths, by resonance.", "A separate calculation of its harmonic spectrum, by frozen waves, found no imaginary mode at its own wavevectors."]}, "run_times": {"this_property": ["r²SCAN DFPT Γ-point phonons, permittivity and Born charges with their ground state (36 atoms, 45 k-points, further k-points of its own for the field's response): 3.2 min on 16 vCPUs (AMD EPYC).", "r²SCAN DFPT Raman tensors and χ⁽²⁾ with their ground state (36 atoms, 45 k-points, further k-points of its own for the field's response): 4.8 min on 16 vCPUs (Intel Xeon).", "Together these used 2.1 vCPU-hours."]}}